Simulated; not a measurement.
{"property": "how strain changes a hop's barrier", "host": "zinc-blende ZnS", "formula": "ZnS", "defect": "an interstitial P", "symbol": "P_i", "method": "Plane-wave PAW DFT, in a supercell of 256 sites with one k-point away from Γ, Gaussian smearing of 0.01 eV and no symmetry, at 0 K and without vibrations, dispersion or spin–orbit coupling. The starts are the lowest form and the highest saddle of the lowest path for long-range travel that a search with elastic bands had found in r²SCAN, without strain and with an older build. r²SCAN relaxed the atoms to 0.005 eV/Å without strain, and to 0.01 at each strain of the series. The saddle, to twice those forces, came from a minimum-mode search that tested its curvature and order once but not its ends, and was mostly followed by relaxations across that mode and our own Newton steps along it. HSE06 and PBEsol each moved the atoms again, without strain. Each method has its own lattice and elastic constants, and its cutoff's middle is 450 eV in r²SCAN, 390 eV in HSE06 and 390 eV in PBEsol. Each relaxed cell was searched for lower electronic states. A strained one starts from the unstrained structure and magnetic order, so another form may come lower under strain. Dipoles come from the stress less the perfect supercell's, averaged over the defect's own symmetry. Charged formation energies have Kumagai and Oba's correction, with r²SCAN's static permittivity and its slope in the strain. Their dipoles take the band edge's own slope, in place of the program's estimated offset. A barrier is a plain difference of energies.", "known_error": "This kind missed its check against measurements. The main methods missed five measured migration volumes, all small, by 93% of their mean size on average. Only one was in a host with a gap, germanium, where r²SCAN has the right sign but over twice the size. No saddle's anisotropy was checked. A migration volume can depend on the supercell's size, mostly in oxides and Ge. In r²SCAN a larger supercell changed 13 of 77 migration volumes by over 10% and 0.5 Å³, with a median of 19% among those. Ten of them were among the 32 in oxides, and two among the five in Ge.", "definitions": "Strain and stress are positive in tension. The conventional cell's a lies along x and its b in the plane of x and y, and tensors are listed as xx, yy, zz, yz, xz and xy. The elastic dipole is minus the formation energy's slope in the strain, with the atoms' chemical potentials fixed. The relaxation volume is that energy's slope in the pressure, where 1 Å³ is 6.24 meV/GPa. It's the crystal's change of volume at a fixed number of sites. An atom's listed neighbours are only its nearest, and may leave out bonds that are over about a tenth longer. A charged defect's values depend on where its electrons go, and have the Fermi level tied to the valence band's top unless they name the conduction band. Where a strain splits either edge, dipoles and slopes take its mean. The barrier is the saddle's energy over the lowest form's, which needn't lie beside it, and leaves out the defect's formation. The migration dipole is the saddle's less the mean over the lowest form's orientations, and a positive migration volume means that pressure raises the barrier. Under biaxial strain the crystal is a film on the named plane with a free face, and under uniaxial stress a bar along the named direction with free sides, both by linear elasticity. Slopes are for the printed orientation under each equivalent plane or direction. The series takes at each sign the one that lowers the energy most, as if the defect could turn, and does so for the form and the saddle separately, so it gives the easiest copy of this hop, which needn't be enough for long-range travel. The barrier's slopes hold only while a strain splits the lowest form's orientations by less than kT.", "notes": ["Another saddle on the path lay within 0.15 eV of this one, and could become the highest under strain.", "This charge needn't be the stable one at a given Fermi level."], "host_crystal": {"space_group": "F-43m", "a_b_c_Å": {"r²SCAN": [5.39, 5.39, 5.39], "HSE06": [5.425, 5.425, 5.425], "PBEsol": [5.357, 5.357, 5.357]}, "volume_per_atom_Å3": {"r²SCAN": 19.58, "HSE06": 19.96, "PBEsol": 19.21}, "bulk_modulus_GPa": {"r²SCAN": 79, "HSE06": 75, "PBEsol": 79}, "elastic_constants_in_r²SCAN_GPa": {"C11": 107, "C12": 64, "C44": 50}, "band_gap_eV": {"r²SCAN": 2.71, "HSE06": 3.28, "PBEsol": 2.09}, "gap_under_pressure_meV_per_GPa": {"r²SCAN": 58.5, "HSE06": 63.2, "PBEsol": 54.6}}, "lowest_form": {"charge": -1, "net_spin_μB": 0, "structure_in_r²SCAN": {"point_group_within_0.04_Å": "m", "in_words": "One P has 1 S at 2.08 Å and 3 Zn at 2.26 to 2.29 Å, and lies 0.71 Å from a site of S, which in the perfect crystal has 4 neighbours at a mean 2.33 Å. One S lies between the sites, with 1 P at 2.08 Å and 1 Zn at 2.17 Å. The host's other largest moves are Zn by 0.67 Å, S by 0.47 Å and Zn by 0.36 Å.", "nearest_atoms_Å": ["S -0.11 -0.73 -0.73", "P 0.11 0.73 0.73", "Zn -2.06 -1.41 -1.40", "Zn -1.70 1.69 1.69", "Zn 1.22 1.84 -0.94", "Zn 1.22 -0.94 1.84", "S -0.41 -2.70 -2.70", "Zn -1.78 -3.96 -3.96"]}, "Bader_charges_and_volumes_in_r²SCAN": "P -0.31 e and 22.0 Å³; S -0.95 e and 23.3 Å³; the perfect host's S -0.97 e and 26.1 Å³; the perfect host's Zn +0.97 e and 13.1 Å³", "elastic_dipole_eV": {"r²SCAN": [13.1, 9.8, 9.8, 4.4, 5.2, 5.2], "HSE06": [12.8, 9.6, 9.6, 4.0, 5.0, 5.0], "PBEsol": [12.2, 8.9, 8.9, 3.8, 5.0, 5.0]}, "relaxation_volume_Å3": {"r²SCAN": 22.3, "HSE06": 22.8, "PBEsol": 20.3}, "relaxation_volume_with_the_Fermi_level_at_the_conduction_band_Å3": {"r²SCAN": 12.9, "HSE06": 12.7, "PBEsol": 11.6}}, "saddle": {"charge": -1, "net_spin_μB": 0, "structure_in_r²SCAN": {"point_group_within_0.04_Å": "1", "in_words": "One P lies between the sites, with 1 S at 2.12 Å and 2 Zn at 2.25 to 2.38 Å. One Zn lies between the sites, with 3 S at 2.31 to 2.37 Å and 1 P at 2.71 Å. One S has 1 P at 2.12 Å, 1 Zn at 2.22 Å and 1 Zn at 2.38 Å, and lies 1.05 Å from a site of S, which in the perfect crystal has 4 neighbours at a mean 2.33 Å. A site of Zn, which in the perfect crystal has 4 neighbours at a mean 2.33 Å, is empty, with 2 S at 2.21 to 2.30 Å and 2 S at 2.47 to 2.50 Å from its middle. The host's other largest moves are Zn by 0.45 Å, Zn by 0.40 Å, Zn by 0.35 Å and S by 0.31 Å.", "nearest_atoms_Å": ["Zn 1.30 0.16 0.38", "S -2.60 0.15 -0.63", "P -0.86 -1.07 -0.69", "S 3.42 2.04 2.23", "Zn -3.48 1.00 1.22", "Zn -0.40 -2.19 1.20", "S 3.39 -0.61 -0.43", "S 0.83 -0.67 2.49", "S 0.78 2.23 -0.50", "Zn -3.17 -1.87 -1.76", "Zn -0.31 0.82 -2.03", "S 1.01 -0.61 -3.35"]}, "Bader_charges_and_volumes_in_r²SCAN": "P -0.43 e and 21.2 Å³; Zn +0.92 e and 13.1 Å³; S -0.92 e and 23.5 Å³", "elastic_dipole_eV": {"r²SCAN": [9.1, 10.2, 14.1, -0.4, -2.4, -4.0], "HSE06": [9.3, 9.9, 13.7, -0.3, -2.2, -3.4], "PBEsol": [7.2, 9.1, 13.1, -0.3, -2.5, -3.9]}, "relaxation_volume_Å3": {"r²SCAN": 22.8, "HSE06": 23.4, "PBEsol": 19.9}, "relaxation_volume_with_the_Fermi_level_at_the_conduction_band_Å3": {"r²SCAN": 13.4, "HSE06": 13.3, "PBEsol": 11.1}}, "hop": {"largest_moves_between_its_ends": "P by (-1.3, 0.9, -0.3) Å, Zn by (0.8, 0.9, 0.6) Å and S by (-0.8, 0.7, -0.1) Å", "barrier_eV": {"r²SCAN": 0.82, "HSE06": 0.81, "PBEsol": 0.73}, "migration_dipole_eV": {"r²SCAN": [-1.8, -0.7, 3.2, -0.4, -2.4, -4.0], "HSE06": [-1.4, -0.7, 3.0, -0.3, -2.2, -3.4], "PBEsol": [-2.8, -0.9, 3.1, -0.3, -2.5, -3.9]}, "migration_volume_Å3": {"r²SCAN": 0.5, "HSE06": 0.6, "PBEsol": -0.4}, "slopes_of_the_barrier": {"meV_per_%_of_biaxial_strain": {"(0 0 1)": {"r²SCAN": 63, "HSE06": 57, "PBEsol": 74}, "(0 1 0)": {"r²SCAN": -22, "HSE06": -25, "PBEsol": -14}, "(1 0 0)": {"r²SCAN": -46, "HSE06": -39, "PBEsol": -55}}, "meV_per_%_of_strain_under_uniaxial_stress": {"[1 1 0]": {"r²SCAN": 71, "HSE06": 63, "PBEsol": 76}, "[1 -1 0]": {"r²SCAN": -6, "HSE06": -5, "PBEsol": 0}, "[1 0 -1]": {"r²SCAN": -35, "HSE06": -34, "PBEsol": -32}, "[0 1 1]": {"r²SCAN": -20, "HSE06": -17, "PBEsol": -25}, "[0 1 -1]": {"r²SCAN": -28, "HSE06": -23, "PBEsol": -31}, "[1 0 1]": {"r²SCAN": 12, "HSE06": 9, "PBEsol": 18}}}, "classical_rates_with_an_assumed_prefactor_of_1e13_per_s": {"at_400_°C": {"log10_of_hops_per_s": {"r²SCAN": 6.8, "HSE06": 7.0, "PBEsol": 7.5}, "factor_at_1_GPa_of_pressure": {"r²SCAN": 0.95, "HSE06": 0.94, "PBEsol": 1.0}, "range_of_the_methods_in_decades": 0.7}}}, "agreement_of_the_methods": "Each of the defect's volumes and slopes has 3 methods. Of the 13 that aren't close to zero, they differ on the sign of 1 (the migration volume), and their range is a median 23% of the largest size.", "series_in_r²SCAN": {"hydrostatic_pressure": {"volume_change_%": [-1.5, 0.0, 1.5], "pressure_GPa": [1.22, 0.0, -1.14], "lowest_form": {"mean_distance_from_P_to_its_1_nearest_S_Å": [2.077, 2.081, 2.085]}, "saddle": {"mean_distance_from_P_to_its_1_nearest_S_Å": [2.126, 2.125, 2.123]}, "barrier_eV": [0.825, 0.823, 0.818]}, "biaxial_strain_on_(0 0 1)_unless_another_is_named": {"strain_%": [-2.0, -1.0, 0.0, 1.0, 2.0], "stress_GPa": [-2.03, -0.98, 0.0, 0.92, 1.78], "volume_change_per_unit_strain": 0.8, "lowest_form": {"plane": ["(1 0 0)", "(1 0 0)", null, "(0 0 1)", "(0 0 1)"], "mean_distance_from_P_to_its_1_nearest_S_Å": [2.08, 2.08, 2.081, 2.084, 2.086]}, "saddle": {"plane": ["(0 0 1)", "(0 0 1)", null, "(1 0 0)", "(1 0 0)"], "mean_distance_from_P_to_its_1_nearest_S_Å": [2.143, 2.136, 2.125, 2.145, 2.138]}, "barrier_eV": [0.769, 0.8, 0.823, 0.79, 0.74]}, "uniaxial_stress_along_[1 1 0]_unless_another_is_named": {"strain_%": [-1.0, 0.0, 1.0], "stress_GPa": [-0.99, 0.0, 0.96], "volume_change_per_unit_strain": 0.41, "lowest_form": {"direction": ["[0 1 -1]", null, "[1 1 0]"], "mean_distance_from_P_to_its_1_nearest_S_Å": [2.081, 2.081, 2.081]}, "saddle": {"direction": ["[1 1 0]", null, "[1 0 -1]"], "mean_distance_from_P_to_its_1_nearest_S_Å": [2.134, 2.125, 2.121]}, "barrier_eV": [0.813, 0.823, 0.857]}}, "run_times": ["r²SCAN relaxation and search for lower states of the perfect supercell, in the DFT code (256 atoms): 191 s on 32 vCPUs (AMD EPYC).", "r²SCAN relaxation and search for lower states, in the DFT code (257 atoms): 307 s on 32 vCPUs (Intel Xeon).", "r²SCAN relaxations and searches for lower states under strain of the perfect supercell, in the DFT code, 6 runs (256 atoms): 532 to 923 s each on 32 vCPUs (AMD EPYC, Intel Xeon).", "r²SCAN relaxations and searches for lower states under strain, in the DFT code (257 atoms): 1,629 s on 32 vCPUs (Intel Xeon).", "r²SCAN saddle search and search for lower states, in the DFT code (257 atoms): 2,306 s on 32 vCPUs (Intel Xeon).", "r²SCAN saddle searches and searches for lower states under strain, in the DFT code (257 atoms): 1,892 s on 32 vCPUs (AMD EPYC).", "HSE06 relaxation and search for lower states of the perfect supercell, in the DFT code (256 atoms): 50 s on one H200.", "HSE06 relaxation and search for lower states, in the DFT code (257 atoms): 63 s on one H100.", "HSE06 saddle search and search for lower states, in the DFT code (257 atoms): 205 s on one H100.", "PBEsol relaxation and search for lower states of the perfect supercell, in the DFT code (256 atoms): 278 s on 16 vCPUs (Intel Xeon).", "PBEsol relaxation and search for lower states, in the DFT code (257 atoms): 277 s on 16 vCPUs (AMD EPYC).", "PBEsol saddle search and search for lower states, in the DFT code (257 atoms): 945 s on 16 vCPUs (Intel Xeon)."]}